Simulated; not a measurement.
{"formula": "GeP2S6", "space_group": "R3", "property": "large polarons", "method": {"name": "r²SCAN+rVV10, by Fröhlich's model and Feynman's solution of it, from the band masses, the Born charges and the vibrations at Γ, with the response to a field in r²SCAN", "program": "dft", "known_error": "In our tests on six simple semiconductors and halides, the electrons' coupling lay within 20% of the value that follows from measurements in five (listed by Devreese, arXiv:cond-mat/0004497) and was half of it in CuCl (whose measured phonon we took from memory), and holes, edges of d or f bands and compounds of Pb, Bi or Po weren't tested."}, "notes": ["Masses are in electron masses, at the polar phonons' energy from each band edge, and α is the Fröhlich coupling. The model leaves out short-range forces, which can trap a carrier whatever its α.", "Here k is in the reciprocal vectors of the cell that is given.", "The remaining notes are on the crystal's structure and ground state.", "The gap in r²SCAN+rVV10 is typically 20 to 30% too narrow, by our tests."], "caution": "Some of these results are doubtful; see the notes after them.", "structure": {"cell": {"a": 5.881, "c": 19.144}, "sites": [["Ge", "3a", 0, 0, 0], ["P", "3a", 0, 0, 0.2755], ["P", "3a", 0, 0, 0.39], ["S", "9b", 0.0113, 0.3548, 0.7497], ["S", "9b", 0.0129, 0.6565, 0.5833]], "relaxed_in": "r²SCAN+rVV10", "starting_structure": "a calculated one from the Alexandria database"}, "values": {"electron_frohlich_coupling": 0.721, "electron_polaron_binding_meV": 22, "electron_polaron_mass_m_e": 0.46, "hole_frohlich_coupling": 1.62, "hole_polaron_binding_meV": 51, "hole_polaron_mass_m_e": 2.8, "mean_longitudinal_polar_phonon_meV": 31}, "ground_state": {"method": "r²SCAN+rVV10", "program": "dft", "energy_above_hull_meV_per_atom": 14, "magnetic_order": "none"}, "notes_on_the_results": {"notes": ["ε∞ is 7.14 and ε₀ is 12.1, and 1/ε∞ − 1/ε₀, as a mean over directions, is 0.0534. The longitudinal polar modes that screen most lie between 19 and 72 meV. One mean stands for them only roughly.", "Electrons, at Γ: the conductivity mass is 0.40, and α uses ⟨√m⟩² = 0.39. Summed over the polar modes, α is 0.72, and with a mean phonon of 31 meV the length √(ħ/2mω) is 17.8 Å. The polaron is bound by 22.3 meV, and its mass is 0.46. Another valley at a point near k = (0.35, 0.29, 0.14), 0.15 eV further from the gap, is left out.", "Holes, at a point near k = (0.69, −0.36, 0.02): the conductivity mass is 1.8, and α uses ⟨√m⟩² = 2.2. Summed over the polar modes, α is 1.62, and with a mean phonon of 30 meV the length √(ħ/2mω) is 7.5 Å. The polaron is bound by 50.5 meV, and its mass is 2.8. With the band's anisotropy, the coupling adds to the polaron's mass, to first order, as α = 2.32 would in a round band. By direction and band, the masses run from about 1.1 to 66 or more, so one mass stands for them only roughly.", "Each band within 0.12 eV of an edge is calculated out to 0.4 Å⁻¹ from it, and interpolated smoothly between the calculated directions. The conductivity mass is from the carriers' mean squared speed in those bands, by Boltzmann's weights. Their kT is set to two fifths of the phonons' energy, so that a parabolic band's current would be carried at that energy.", "For the coupling and the range of masses, a band is taken as a parabola in each direction, which understates α and the polaron's mass where it flattens further out. Where it doesn't reach the phonons' energy, the parabola is fitted where it comes nearest to that, and is rough. In the coupling, a split-off band counts by its Boltzmann factor at 300 K, or is left out if it's over 0.04 eV away and flat in some direction. A polaron's mass is the conductivity mass times the factor that Feynman's whole solution gives for the ellipsoid that best fits its band.", "With so narrow a calculated gap, ε∞ and a light band's mass can be far off, and the polarons' values with them."]}, "run_times": {"this_property": ["r²SCAN+rVV10 finite-difference Γ-point phonons with their ground state (9 atoms, 128 k-points): 81 s on 16 vCPUs (Intel Xeon).", "r²SCAN DFPT permittivity and Born charges with their ground state (9 atoms, 128 k-points, further k-points of its own for the field's response): 14 s on 16 vCPUs (AMD EPYC).", "r²SCAN+rVV10 single point with band energies, 2 runs (9 atoms, 4×4×4 k-mesh): 9 s (bands at 393 k-points) and 12 s (bands at 77 k-points) on 16 vCPUs.", "r²SCAN+rVV10 single point with band energies, 3 runs (9 atoms, 4×4×4 k-mesh): from 3 s (bands at 1 k-point) to 11 s (bands at 15 k-points) on 4 vCPUs, summing to 18 s.", "r²SCAN+rVV10 single point with band energies (9 atoms, 4×4×4 k-mesh, bands at 393 k-points): 72 s on 4 vCPUs (Intel Xeon).", "Together these used 37 vCPU-minutes."]}}